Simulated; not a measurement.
{"formula": "TiSe2", "space_group": "P-3m1", "property": "the optical frequencies, with the atoms that move in each", "method": {"name": "lattice dynamics at Γ, starting from the crystal as relaxed in HSE06", "program": "our DFT code", "run_in": "HSE06", "as_run": ["Our DFT code calculated the vibrations at Γ by perturbation theory in HSE06, for the relaxed crystal."], "in_general": "The harmonic frequencies at the zone centre of the primitive cell are calculated in the ground state's own method and magnetic order, for a metal or an insulator. They leave out the longitudinal shift, anharmonicity and the rest of the zone, so they can't show that a crystal is stable. Against 15 or more crystals' measurements, r²SCAN's and HSE06's highest frequency was typically 2 or 3% off, more if soft. Our DFT code gives the force constants, or VASP the forces on displaced atoms, from which our own scripts take them. The scripts impose the crystal's symmetry and the acoustic sum rule, and find the modes."}, "notes": ["Our DFT code calculated the vibrations at Γ by perturbation theory in HSE06, for the relaxed crystal."], "structure": {"cell": {"a": 3.551, "c": 6.709}, "sites": [["Ti", "1a", 0, 0, 0], ["Se", "2d", "1/3", "2/3", 0.2251]], "relaxed_in": "HSE06", "starting_structure": "a measured one from the Crystallography Open Database"}, "values": {"lowest_optical_vibration_at_Γ_in_cm⁻¹": 70, "highest_vibration_at_Γ_without_the_longitudinal_shift_in_cm⁻¹": 323}, "notes_on_the_results": {"notes": ["Optical vibrations at Γ in cm⁻¹, each with the element that has the largest share of its kinetic energy: 70 (×2, 77% Ti), 144 (×2, 100% Se), 202 (100% Se), 323 (77% Ti).", "Each element's frequency in cm⁻¹, if one of its atoms moved in every primitive cell, all in step, with the other atoms held, as a root mean square over sites and directions: Ti 171 and Se 135. That leaves out the forces between an atom and its own copies, the nearest 3.6 Å away, so an atom that moved alone could be far faster. The root mean square of all the frequencies at Γ, with the three acoustic ones as zero, is 148 cm⁻¹."]}, "run_times": {"this_calculation": ["Our DFT code, HSE06 DFPT Γ-point phonons with their ground state (3 atoms, 576 k-points): 2.7 min on 32 vCPUs (AMD EPYC)."]}}